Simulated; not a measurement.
{"formula": "In2TeSe2", "space_group": "I4_1md", "property": "lattice thermal conductivity", "of": {"temperature_K": 300}, "method": {"name": "the phonons' Boltzmann equation with three-phonon, four-phonon and isotope scattering, and wave-like tunnelling between branches, on forces from r²SCAN+rVV10", "program": "The DFT code, phono3py 4.13 and FourPhonon 1.3, with our own scripts for the force constants", "known_error": "In our test of r²SCAN near 300 K on 44 crystals that are bonded in three dimensions, it lay typically 13% above single crystals' measured values and 50% above polycrystals', and one in ten was off by a factor of 2."}, "notes": ["The crystal is taken as perfectly ordered, and any mixing of its elements on one kind of site, as in a solid solution, would usually lower the conductivity, and greatly if their masses differ widely.", "The conductivity is a mean over directions, for the perfect lattice as it is at 0 K, whether or not that survives to this temperature.", "The force constants were fitted to the forces in 128 randomly displaced supercells, with Born charges found by perturbation theory with r²SCAN.", "The strongest bonds set the cubic forces' share, which says little of a loosely held atom.", "The carriers' medians are weighted by the heat that each mode carries, and that of the free path needn't be the product of the other two. These medians follow whichever modes still carry the heat, so more scattering can raise them.", "Branches are counted from the lowest at each wavevector.", "The phonons' mesh has 810 wavevectors, and a listed mode's share of the heat is that of all its equivalent wavevectors together. The modes nearest Γ also stand for the longer waves that the mesh misses, so their shares, and those of the lowest frequencies, depend on the mesh. The four-phonon rates are sampled at random, so the lifetime and share of a mode that is scattered mostly that way can be far off.", "Tunnelling between branches is in the conductivity, and is left out of the shares of the heat and of the medians.", "The grains' walls are taken to scatter every phonon. The values by axis within one grain have the bulk crystal's tunnelling.", "Wavevectors q are in the reciprocal axes of the conventional cell.", "The values leave out spin–orbit coupling.", "The remaining notes are on the crystal's structure and ground state.", "The gap in r²SCAN+rVV10 is typically 20 to 30% too narrow, by our tests.", "With spin–orbit coupling a gap in r²SCAN+rVV10 is usually too narrow, so it needn't be nearer the real one than the gap without."], "structure": {"cell": {"a": 7.698, "c": 11.441}, "sites": [["In", "8b", 0, 0.2301, 0], ["Te", "4a", 0, 0, 0.5944], ["Se", "8b", 0, 0.2458, 0.2265]], "relaxed_in": "r²SCAN+rVV10", "starting_structure": "a calculated one, made by putting other elements into a structure from the Materials Project or the Crystallography Open Database and relaxing it with the learned potential PET-OMat"}, "values": {"conductivity_W_per_m_K": 1.3, "conductivity_by_axis_W_per_m_K": {"a": 1.3, "b": 1.3, "c": 1.2}, "isotopically_pure_conductivity_W_per_m_K": 1.3, "conductivity_in_100_nm_grains_W_per_m_K": 0.79, "conductivity_by_axis_within_one_100_nm_grain_W_per_m_K": {"a": 0.85, "b": 0.85, "c": 0.69}, "frequency_below_which_heat_is_carried_in_100_nm_grains_cm-1": {"50%": 26, "90%": 107}, "percent_of_heat_by_the_lowest_three_branches_in_100_nm_grains": 57, "lattice_thermal_diffusivity_mm2_per_s": 1.1, "isochoric_heat_capacity_MJ_per_m3_K": 1.18, "heat_carriers": {"median_free_path_nm": 46, "median_speed_km_per_s": 1.2, "median_lifetime_ps": 37, "percent_of_heat_capacity_that_carries_half_the_heat": 0.58}, "frequency_below_which_heat_is_carried_cm-1": {"50%": 18, "90%": 94}, "percent_of_heat_by_frequency_cm-1": {"0 to 20": 55, "20 to 40": 22, "40 to 60": 7, "60 to 80": 3, "80 to 100": 4, "100 to 120": 6, "over 120": 3}, "percent_of_heat_by_branch": {"1": 17, "2": 37, "3": 20, "4": 2, "5": 3, "6": 2, "7 to 30": 20}, "modes_that_carry_the_most_heat": [{"branch": 2, "at": "q = (1/9, 0, 1/5)", "equivalent_wavevectors": 8, "frequency_cm-1": 12, "speed_km_per_s": 1.6, "lifetime_ps": 150, "percent_of_heat": 6.5}, {"branch": 2, "at": "q = (1/9, 0, 0)", "equivalent_wavevectors": 4, "frequency_cm-1": 8, "speed_km_per_s": 1.6, "lifetime_ps": 290, "percent_of_heat": 6.2}, {"branch": 3, "at": "q = (1/9, 0, 0)", "equivalent_wavevectors": 4, "frequency_cm-1": 13, "speed_km_per_s": 2.6, "lifetime_ps": 85, "percent_of_heat": 4.8}, {"branch": 3, "at": "q = (0, 0, 1/5)", "equivalent_wavevectors": 2, "frequency_cm-1": 15, "speed_km_per_s": 2.4, "lifetime_ps": 140, "percent_of_heat": 4.4}, {"branch": 3, "at": "q = (1/9, 0, 1/5)", "equivalent_wavevectors": 8, "frequency_cm-1": 18, "speed_km_per_s": 2.1, "lifetime_ps": 40, "percent_of_heat": 2.8}, {"branch": 2, "at": "q = (1/9, 1/9, 1/5)", "equivalent_wavevectors": 8, "frequency_cm-1": 14, "speed_km_per_s": 1.5, "lifetime_ps": 81, "percent_of_heat": 2.5}, {"branch": 2, "at": "q = (1/9, 1/9, 0)", "equivalent_wavevectors": 4, "frequency_cm-1": 11, "speed_km_per_s": 1.6, "lifetime_ps": 130, "percent_of_heat": 2.4}, {"branch": 1, "at": "q = (1/9, 1/9, 1/5)", "equivalent_wavevectors": 8, "frequency_cm-1": 13, "speed_km_per_s": 1.4, "lifetime_ps": 82, "percent_of_heat": 2.3}], "heat_capacity_weighted_anharmonic_linewidth_percent_of_frequency": 2.0, "cubic_forces_at_classical_thermal_displacements_percent_of_harmonic": 20, "four_phonon_percent_of_heat_carrying_phonons_scattering": 21, "tunnelling_percent_of_conductivity": 5}, "ground_state": {"method": "r²SCAN+rVV10", "program": "dft", "energy_above_hull_meV_per_atom": 9, "magnetic_order": "none"}, "notes_on_the_results": {"notes": ["The conductivity would be 31% higher without four-phonon scattering, and unchanged in the relaxation-time approximation.", "Our own correction for the longest sound waves, which phono3py's mesh samples poorly, gives 15% of the conductivity.", "Tunnelling isn't calculated again for the mean values without four-phonon scattering, with one isotope of each element and in grains, but is held at 0.07 W/(m K).", "By the fitted force constants, the lowest optical mode at Γ is 28 cm⁻¹, moving the atoms mostly perpendicular to c, with 62% of its kinetic energy on In and 38% on Se; and the lowest mode of the waves that double the cell, at q = (1/2, 0, 1/2), is 18 cm⁻¹, moving the atoms mostly perpendicular to c, with 41% of its kinetic energy on In, 31% on Te and 28% on Se. Under 40 cm⁻¹ the fit can be off by tens of cm⁻¹, and can hide a weak instability.", "A separate calculation of its harmonic spectrum, by frozen waves, found no imaginary mode at its own wavevectors."]}, "run_times": {"this_property": ["Drawing of randomly displaced supercells: 1 s on 4 vCPUs (AMD EPYC).", "r²SCAN+rVV10 single point, 122 runs: from 8 s (30 atoms, 6 k-points) to 35 s (40 atoms, 2×2×2 k-mesh) on 16 vCPUs, summing to 35 min.", "r²SCAN+rVV10 single point, 10 runs (30 atoms, 4 k-points): 21 to 23 s each on 4 vCPUs (AMD EPYC), summing to 3.6 min.", "r²SCAN DFPT permittivity and Born charges with their ground state (10 atoms, 75 k-points, further k-points of its own for the field's response): 31 s on 16 vCPUs (AMD EPYC).", "phono3py and FourPhonon, phonon Boltzmann transport with three-phonon scattering and randomly sampled four-phonon processes, after a fit of force constants to given forces (10 atoms, 810 three-phonon q-points): 2.6 min on 16 vCPUs (AMD EPYC).", "Together these used 11 vCPU-hours."]}}